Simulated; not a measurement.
{"formula": "InSnSbSe", "space_group": "R3m", "property": "relaxed structure and formation energy", "method": {"name": "r²SCAN+rVV10", "program": "dft"}, "notes": ["A learned potential took the relaxation's first steps, and DFT finished it. No distortion of lower symmetry was looked for, except any that an order of spins or orbitals brings, so the crystal may be unstable against one.", "The hull is built from a list of measured and predicted phases of these elements, in the same method. Most of those were relaxed by a learned potential and then loosely by DFT, which in a few left the potential's cell as it was.", "Our list of phases has no other structure of this formula, so none was compared."], "values": {"formation_energy_eV_per_atom": -0.231, "energy_above_hull_meV_per_atom": 110, "cohesive_energy_eV_per_atom": 3.13, "band_gap_eV": 0.0, "states_at_fermi_level_per_eV_per_atom": null, "unenhanced_sommerfeld_coefficient_mJ_per_K2_per_mol_of_atoms": null, "density_g_per_cm3": 5.71, "volume_Å3_per_atom": 31.55, "magnetic_order": "none", "formation_energy_with_spin_orbit_eV_per_atom": -0.229, "band_gap_with_spin_orbit_eV": 0.0, "states_at_fermi_level_with_spin_orbit_per_eV_per_atom": null, "dimensions_of_bonding": 3, "is_polar": true, "nearest_neighbours_Å": {"In–Se": 2.69, "Sn–Se": 2.83, "In–Sb": 2.9}, "neighbours": {"In": "1 Se at 2.69 Å and 3 Sb at 2.90 Å [InSeSb₃ tetrahedron, angles 103 to 115°]", "Sn": "3 Se at 2.83 Å and 1 Sb at 2.91 Å [SnSe₃Sb, all to one side, with angles of 87 and 120°]", "Sb": "3 In at 2.90 Å and 1 Sn at 2.91 Å", "Se": "1 In at 2.69 Å and 3 Sn at 2.83 Å"}, "shortest_distances_of_other_pairs_Å": {"In–Sn": 3.78}, "lowest_mixture_of_other_formulas": [{"formula": "In4SnSe4", "space_group": "Pa-3", "share_of_atoms": 0.562, "formation_energy_eV_per_atom": -0.598, "structure_is_from": "the Materials Project"}, {"formula": "SnSb", "space_group": "C2/m", "share_of_atoms": 0.375, "formation_energy_eV_per_atom": -0.014, "structure_is_by_analogy": true}, {"formula": "Sb", "share_of_atoms": 0.062}], "energy_above_that_mixture_meV_per_atom": 110}, "structure": {"cell": {"a": 4.888, "c": 18.296}, "sites": [["In", "3a", 0, 0, 0], ["Sn", "3a", 0, 0, 0.4709], ["Sb", "3a", 0, 0, 0.63], ["Se", "3a", 0, 0, 0.1468]], "relaxed_in": "r²SCAN+rVV10", "before_relaxation": {"source": "a calculated one from the Alexandria database", "space_group": "R3m", "cell": {"a": 4.95, "c": 18.796}, "sites": [["In", "3a", 0, 0, 0], ["Sn", "3a", 0, 0, 0.4713], ["Sb", "3a", 0, 0, 0.6287], ["Se", "3a", 0, 0, 0.1449]]}}, "notes_on_the_results": {"notes": ["The values with spin–orbit coupling rest on a further run, with no atom moved. All the others leave it out. The states vary steeply with energy near the Fermi level, so their average can be far from the density at that level itself.", "Through its 3 Se, Sn shares corners with 6 Sn (Sn–Se–Sn 120°). That count leaves out In and Sb.", "The formation energy is relative to fcc In, grey Sn, rhombohedral Sb and trigonal Se.", "No moments survive from a start with parallel spins.", "It has no gap, as the valence and conduction bands overlap, by at least 0.50 eV.", "With spin–orbit coupling it has no gap, as the valence and conduction bands overlap by at least 0.53 eV. Without it there is none, as they overlap by at least 0.50 eV. The two overlaps come from different k-points, so a change in them needn't all be the coupling's.", "No value is given for the states at the Fermi level or the Sommerfeld coefficient, since the states vary too steeply with energy there for an average to describe them."], "on_the_method": {"known_error": "On compounds with a large volume per atom in our tests, it missed measured formation enthalpies by 0.06 eV per atom and volumes by 1.7% on average. Its competing phases and elements may have used any of our builds. Put on one zero, their energies agreed within 0.13 meV per atom in nine of ten, but about one magnetic run in fifty ended in another state."}}, "run_times": {"relaxation_and_ground_state": ["The learned potential PET-MAD, first guess at the structure, which DFT may not use (4 atoms): 10 s on 4 vCPUs (Intel Xeon).", "r²SCAN+rVV10 single point, 3 runs (4 atoms): from 7 s (245 k-points, light settings) to 12 s (108 k-points, spin-polarised) on 4 vCPUs (AMD EPYC), summing to 30 s.", "r²SCAN+rVV10 relaxation (4 atoms, 320 k-points, 7 steps): 19 s on 4 vCPUs (AMD EPYC).", "r²SCAN+rVV10 relaxation (4 atoms, 1,936 k-points, 5 steps): 22 s on 16 vCPUs (AMD EPYC).", "r²SCAN+rVV10 single point with band energies, 3 runs (4 atoms, 432 k-points): from 9 s (bands at 11 k-points) to 17 s (bands at 209 k-points) on 4 vCPUs (AMD EPYC), summing to 36 s.", "r²SCAN+rVV10 single point with band energies (4 atoms, 432 k-points, bands at 655 k-points): 13 s on 16 vCPUs (AMD EPYC).", "r²SCAN+rVV10 single point with density of states (4 atoms, 1,372 k-points): 11 s on 16 vCPUs (AMD EPYC).", "r²SCAN+rVV10+SOC single point with density of states (4 atoms, 1,372 k-points): 22 s on 16 vCPUs (AMD EPYC).", "r²SCAN+rVV10+SOC single point with band energies (4 atoms, 1,372 k-points, bands at 9 k-points): 19 s on 16 vCPUs (AMD EPYC).", "Together these used 30 vCPU-minutes."]}}